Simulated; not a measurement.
{"formula": "La2ThSe5", "space_group": "Pnma", "property": "band gap", "method": {"name": "HSE06, without phonons or spin–orbit coupling, but for the values that name the coupling", "program": "dft", "known_error": "In our tests on 150 semiconductors to which it gave 1 to 4 eV, HSE06 missed the measured gap by 0.3 eV on average, and was up to about 1 eV too narrow in ionic ones."}, "notes": ["The change that spin–orbit coupling makes to the gap is from HSE06 made self-consistent with it.", "HSE06's band edges weren't searched for again with the coupling, so its gap with that may really be narrower.", "In our tests on 16 gaps under 4 eV, HSE06 with the coupling was 0.2 eV narrower than measured on average, and it can be 1 eV narrower in an ionic crystal."], "caution": "The crystal's structure or ground state is in some doubt; see the notes after the results.", "structure": {"cell": {"a": 12.591, "b": 8.671, "c": 7.945}, "sites": [["La", "8d", 0.1772, 0.0003, 0.0257], ["Th", "4c", 0.009, 0.25, 0.5758], ["Se", "4c", 0.0014, 0.25, 0.9586], ["Se", "4c", 0.1872, 0.25, 0.3319], ["Se", "4c", 0.2832, 0.25, 0.8049], ["Se", "8d", 0.0962, 0.5436, 0.6664]], "relaxed_in": "r²SCAN+rVV10", "starting_structure": "a calculated one from the Materials Project"}, "values": {"band_gap_eV": 1.79, "gap_type": "direct", "valence_top_at": "Γ", "conduction_bottom_at": "Γ", "least_direct_gap_eV": 1.79, "band_gap_with_spin_orbit_eV": 1.63, "least_direct_gap_with_spin_orbit_eV": 1.63}, "ground_state": {"method": "r²SCAN+rVV10", "program": "dft", "energy_above_hull_meV_per_atom": 0, "band_gap_eV": 1.42, "band_gap_with_spin_orbit_eV": 1.28, "magnetic_order": "none"}, "notes_on_the_results": {"notes": ["The remaining notes are on the crystal's structure and ground state.", "The ground state's band edges weren't searched for again with spin–orbit coupling, so its gap with that may be too wide."]}, "run_times": {"this_property": ["HSE06 single point with band energies (32 atoms, 12 k-points, bands at 6 k-points): 69 s on 32 vCPUs (AMD EPYC).", "HSE06 single point (32 atoms, 8 k-points): 30 s on 32 vCPUs (AMD EPYC).", "HSE06+SOC single point (32 atoms, 8 k-points): 5.0 min on 32 vCPUs (AMD EPYC).", "Together these used 3.5 vCPU-hours."]}}